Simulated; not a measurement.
{"material": "amorphous SiO₂/largely crystalline HfO₂ with an oxide layer of 75% Dy and 25% Nb", "family": "dipole layers between amorphous silica and largely crystalline hafnia", "design": {"dopant": "Dy", "codopant": "Nb", "share": 25}, "added_cations_1e14_per_cm2": {"Dy": 5.44, "Nb": 1.81}, "method": "Learned potentials made this structure. NEP89 quenched the two films, and PET-MAD relaxed them, and then, with every mass set to 25 u, melted the middle of the stack at 5000 K, held it at 3200 K for 4.5 ps, cooled it to 1400 K in 9 ps and then to 100 K, and relaxed it. r²SCAN in our DFT code at 500 eV (PAW, Γ point, dipole correction) then relaxed it for up to 12 steps, towards 0.12 eV/Å. Atoms tagged 0 stayed where the potentials put them, and those tagged 2 moved as one body. The undoped stacks' and crystalline oxides' values were calculated beforehand in our DFT code, with the same PAW files. A threshold shift is the vacuum step of a blank, which is the same stack with a layer of HfO₂, less this stack's. The learned potential is poor for open 4f shells, so it melted Y in place of Dy, and only the DFT relaxation tells the two apart. There Dy is trivalent, with its 4f electrons held in the core, so their levels are left out of the gap.", "check_against_measurements": "This method missed its check: for six elements, differences between mean shifts were 0.32 V off, where 0.25 was allowed and predicting no change gives 0.44. That supports a large change's direction, and not its size. The other quantities are unchecked. Measured with Dy alone, in other stacks: about −0.25 V from a 1 nm cap, of which an unknown share reached the interface (Van Elshocht et al., Journal of Vacuum Science and Technology B 27, 209, 2009). No measured shift was compared for Nb.", "limits": "There is no silicon channel, gate metal or fixed charge, and the layer was put at the interface by hand. The potentials have no explicit long-range electrostatics. PET-MAD's energies favour large dipoles more than r²SCAN's do, so it probably exaggerates differences between layers. The slab's free faces can set its gap. The melt's height is fixed by an assumed volume for each oxide, which the added thickness mostly repeats.", "note": "This is one small glass. Its step scatters from glass to glass by 0.6 to 1.2 V, depending on the layer, so only the mean of many is a prediction. A state's shares are as our DFT code divides it among the atoms, and another division would give other shares.", "caution": "Some of these results are doubtful; see the notes after them.", "zero_of_the_shifts": "The blank only adds HfO₂ to HfO₂, which should shift nothing, yet its vacuum step lies 0.26 ± 0.05 V from that of the stack with no layer, for an unknown cause. So the zero of these shifts is unsure by about that much, and those from the blank were mostly more negative than the measured ones.", "threshold_shift_of_all_cells_V": {"mean": -0.32, "standard_error": 0.066, "cells": 128, "mean_from_the_stack_with_no_layer": -0.056}, "r2SCAN": {"vacuum_step_hafnia_less_silica_eV": -1.495, "slab_gap_eV": 3.682, "highest_filled_state_shares": {"Si": 0.01, "O": 0.95, "Hf": 0.02, "Nb": 0.0, "Dy": 0.02}, "lowest_empty_state_shares": {"Si": 0.01, "O": 0.32, "Hf": 0.04, "Nb": 0.61, "Dy": 0.02}, "threshold_shift_V": 0.123, "largest_force_left_eV_per_angstrom": 0.324, "dopants": {"Dy": {"effective_coordination_number": 4.79, "oxygen_bond_angstrom": 2.23, "share_of_its_oxygens_on_Si": 0.46, "share_of_its_oxygens_on_Hf": 0.46}, "Nb": {"effective_coordination_number": 4.49, "oxygen_bond_angstrom": 1.926, "share_of_its_oxygens_on_Si": 0.2, "share_of_its_oxygens_on_Hf": 0.5}}, "Si_O_Si_bridges": 38, "oxygens_on_one_Si": 21, "O_O_bonds": 0}, "structure_from_the_learned_potentials": {"cell_angstrom": [10.5, 10.5, 29.0], "elements": "Si Si Si O Si O Si O O O O Si Si Si Si O O Si O Si Si O O Si O Si O O Si O O Si O Si O Si Si O Si Si Si O O O O O O O O Si O O O O Si O O O O O O O O O O O O O O O O O O Hf Hf O O O O O O O O O Hf O O O O O O O O Hf O O O Hf O Hf O O Hf O Hf Hf Hf O O O Hf O O Hf Hf O O Hf O O Hf Hf O O O Hf Hf O O Hf Hf O Hf O O O O Hf Hf O O Hf O O O O Nb O Dy O O O O Dy Dy O O O O Dy O Dy O Nb O Dy", "tags": "1011110001110111010111011010011010000100011100000101010010010000010101112111121121112221222121112212112211222222221122221121211112112121121212211111111111111111111111", "positions_angstrom": [[3.266, 5.692, 11.022], [4.583, 10.281, 6.024], [5.339, 7.63, 10.933], [0.618, 6.28, 8.958], [5.629, 8.63, 18.752], [8.419, 3.62, 10.01], [7.96, 3.932, 8.409], [3.571, 0.845, 5.266], [2.392, 4.998, 7.528], [8.167, 3.3, 13.742], [5.778, 6.992, 9.495], [7.376, 8.537, 12.974], [2.43, 1.911, 5.783], [2.906, 0.481, 15.294], [4.056, 2.671, 10.33], [3.002, 1.304, 9.929], [4.439, 0.126, 7.626], [9.617, 3.407, 12.976], [9.932, 1.533, 7.282], [8.302, 5.052, 11.057], [8.5, 1.997, 10.849], [4.583, 6.371, 11.698], [4.771, 2.489, 8.804], [10.331, 8.515, 12.245], [3.539, 4.167, 10.461], [3.667, 1.329, 8.428], [3.036, 6.539, 9.653], [2.744, 3.464, 5.354], [8.448, 7.494, 6.58], [8.888, 9.232, 12.72], [9.733, 2.22, 11.859], [3.612, 7.319, 6.311], [2.073, 5.688, 12.047], [7.721, 10.218, 5.842], [0.664, 5.128, 5.662], [2.115, 6.365, 8.359], [6.062, 6.389, 8.049], [5.958, 3.43, 15.15], [2.249, 4.91, 5.903], [8.604, 1.15, 8.136], [9.87, 1.815, 5.678], [0.335, 3.438, 13.962], [8.606, 6.118, 9.879], [6.792, 7.978, 11.584], [9.361, 3.34, 5.341], [0.924, 1.578, 5.213], [7.606, 2.42, 7.951], [9.434, 7.773, 7.858], [8.337, 8.736, 5.54], [9.809, 7.124, 9.345], [4.711, 6.505, 7.189], [4.522, 2.139, 11.741], [7.852, 10.403, 7.455], [10.084, 8.016, 10.674], [9.651, 4.77, 6.084], [9.295, 4.494, 7.657], [6.875, 4.854, 11.676], [6.132, 10.405, 5.497], [3.072, 6.178, 5.254], [7.125, 1.832, 11.548], [4.128, 8.732, 5.724], [7.008, 7.414, 7.274], [8.808, 6.131, 5.75], [6.715, 4.896, 8.039], [2.352, 7.602, 7.32], [8.969, 2.332, 16.204], [8.712, 0.802, 5.099], [10.451, 7.369, 13.508], [2.51, 1.845, 7.41], [8.941, 0.963, 9.694], [4.382, 8.914, 10.998], [9.532, 4.822, 12.093], [8.737, 1.68, 23.828], [1.015, 5.332, 17.839], [8.621, 0.135, 19.703], [5.001, 3.27, 18.216], [1.115, 9.455, 12.237], [8.707, 3.431, 21.873], [2.213, 1.825, 19.596], [7.49, 4.953, 19.656], [1.053, 8.666, 23.901], [4.688, 8.66, 20.274], [9.917, 5.198, 20.319], [2.137, 5.203, 19.604], [4.862, 5.168, 22.358], [8.741, 8.673, 23.837], [8.704, 10.42, 21.881], [8.068, 9.139, 15.674], [5.982, 3.422, 22.061], [3.492, 1.673, 23.84], [8.71, 6.931, 21.872], [4.647, 1.608, 20.199], [0.737, 6.925, 22.072], [3.408, 3.453, 19.593], [2.462, 3.708, 17.566], [6.395, 0.893, 16.563], [3.493, 8.664, 23.828], [7.451, 6.922, 23.454], [6.331, 9.573, 13.659], [10.117, 5.177, 22.359], [1.804, 10.229, 18.173], [4.612, 5.407, 16.694], [7.446, 3.426, 23.454], [3.458, 6.902, 21.88], [8.632, 6.713, 19.745], [0.449, 8.748, 18.291], [10.117, 8.672, 22.371], [3.452, 10.425, 21.883], [3.453, 3.413, 21.874], [3.491, 5.16, 23.834], [10.118, 1.674, 22.366], [1.05, 1.675, 23.896], [1.048, 5.174, 23.892], [7.449, 10.424, 23.462], [6.061, 9.72, 15.645], [1.927, 7.302, 18.092], [0.73, 3.424, 22.075], [2.202, 10.42, 23.471], [6.302, 8.67, 23.885], [0.731, 10.422, 22.088], [5.822, 5.443, 18.488], [3.024, 7.044, 19.896], [6.296, 5.173, 23.883], [9.707, 0.07, 17.999], [8.738, 5.181, 23.825], [8.936, 3.469, 19.695], [3.087, 10.419, 19.764], [1.673, 5.959, 16.02], [4.438, 7.158, 18.487], [2.201, 6.916, 23.465], [9.21, 7.384, 15.169], [10.285, 3.681, 18.18], [4.861, 1.674, 22.364], [4.539, 10.104, 18.37], [6.299, 1.679, 23.887], [9.872, 1.687, 20.269], [9.876, 6.743, 18.164], [4.869, 8.668, 22.361], [5.802, 1.295, 18.442], [5.976, 10.423, 22.077], [0.02, 8.611, 16.276], [2.201, 3.42, 23.462], [5.983, 6.918, 22.063], [4.673, 5.126, 20.168], [5.747, 8.353, 17.016], [7.657, 7.253, 13.941], [4.185, 3.625, 16.016], [1.299, 0.663, 15.676], [3.065, 10.367, 11.842], [3.723, 9.545, 15.648], [1.944, 8.713, 20.176], [9.192, 5.367, 15.492], [6.776, 7.31, 19.067], [1.156, 1.84, 17.679], [9.605, 0.14, 15.788], [3.219, 0.708, 13.753], [3.286, 4.136, 14.57], [3.595, 1.702, 16.229], [7.221, 4.547, 17.204], [1.315, 5.315, 13.95], [9.569, 8.711, 19.991], [6.074, 3.221, 12.835], [7.555, 1.914, 19.23], [8.038, 3.824, 15.736], [6.826, 9.874, 19.096], [3.473, 7.427, 16.533]]}, "structure_after_r2SCAN": {"cell_angstrom": [10.5, 10.5, 29.0], "elements": "Si Si Si O Si O Si O O O O Si Si Si Si O O Si O Si Si O O Si O Si O O Si O O Si O Si O Si Si O Si Si Si O O O O O O O O Si O O O O Si O O O O O O O O O O O O O O O O O O Hf Hf O O O O O O O O O Hf O O O O O O O O Hf O O O Hf O Hf O O Hf O Hf Hf Hf O O O Hf O O Hf Hf O O Hf O O Hf Hf O O O Hf Hf O O Hf Hf O Hf O O O O Hf Hf O O Hf O O O O Nb O Dy O O O O Dy Dy O O O O Dy O Dy O Nb O Dy", "tags": "1011110001110111010111011010011010000100011100000101010010010000010101112111121121112221222121112212112211222222221122221121211112112121121212211111111111111111111111", "positions_angstrom": [[3.341, 5.709, 11.061], [4.583, 10.281, 6.024], [5.458, 7.641, 10.948], [0.604, 6.204, 8.876], [6.848, 8.699, 18.674], [8.432, 3.653, 10.002], [7.96, 3.932, 8.409], [3.571, 0.845, 5.266], [2.392, 4.998, 7.528], [8.735, 3.371, 13.64], [5.832, 6.987, 9.502], [7.707, 8.625, 12.855], [2.43, 1.911, 5.783], [3.797, 0.434, 15.385], [4.136, 2.721, 10.33], [3.061, 1.357, 9.963], [4.439, 0.126, 7.626], [10.104, 3.429, 12.722], [9.932, 1.533, 7.282], [8.504, 5.08, 11.067], [8.642, 2.005, 10.84], [4.688, 6.384, 11.681], [4.771, 2.489, 8.804], [10.569, 8.885, 11.912], [3.575, 4.204, 10.442], [3.667, 1.329, 8.428], [2.968, 6.55, 9.715], [2.744, 3.464, 5.354], [8.448, 7.494, 6.58], [9.033, 9.394, 12.254], [10.028, 2.255, 11.604], [3.612, 7.319, 6.311], [2.315, 5.623, 12.268], [7.721, 10.218, 5.842], [0.664, 5.128, 5.662], [2.115, 6.365, 8.359], [6.062, 6.389, 8.049], [6.827, 3.501, 15.251], [2.249, 4.91, 5.903], [8.604, 1.15, 8.136], [9.87, 1.815, 5.678], [0.893, 3.247, 13.613], [8.698, 6.231, 9.956], [6.889, 7.948, 11.647], [9.361, 3.34, 5.341], [0.924, 1.578, 5.213], [7.606, 2.42, 7.951], [9.434, 7.773, 7.858], [8.337, 8.736, 5.54], [9.894, 7.159, 9.302], [4.711, 6.505, 7.189], [4.743, 2.248, 11.706], [7.852, 10.403, 7.455], [10.404, 8.177, 10.431], [9.651, 4.77, 6.084], [9.295, 4.494, 7.657], [7.153, 4.904, 11.853], [6.132, 10.405, 5.497], [3.072, 6.178, 5.254], [7.372, 1.848, 11.719], [4.128, 8.732, 5.724], [7.008, 7.414, 7.274], [8.808, 6.131, 5.75], [6.715, 4.896, 8.039], [2.352, 7.602, 7.32], [9.908, 2.638, 16.131], [8.712, 0.802, 5.099], [10.892, 7.872, 13.199], [2.51, 1.845, 7.41], [8.918, 0.932, 9.682], [4.529, 8.943, 10.988], [9.878, 4.833, 11.883], [10.059, 1.715, 23.786], [2.147, 5.308, 17.979], [9.817, 0.151, 19.701], [6.188, 3.273, 18.138], [1.25, 9.953, 11.888], [10.029, 3.466, 21.832], [3.512, 1.787, 19.705], [8.706, 4.962, 19.458], [2.374, 8.701, 23.86], [5.988, 8.706, 20.224], [11.155, 5.233, 20.263], [3.39, 5.208, 19.62], [6.183, 5.203, 22.316], [10.062, 8.707, 23.796], [10.026, 10.454, 21.84], [9.016, 9.481, 15.26], [7.303, 3.456, 22.02], [4.813, 1.708, 23.798], [10.032, 6.965, 21.831], [5.962, 1.682, 20.193], [2.059, 6.96, 22.031], [4.676, 3.451, 19.587], [3.585, 3.578, 17.654], [7.622, 0.997, 16.554], [4.814, 8.698, 23.786], [8.773, 6.956, 23.412], [6.764, 9.647, 13.678], [11.439, 5.211, 22.318], [2.854, 10.125, 18.358], [5.541, 5.402, 16.764], [8.767, 3.461, 23.412], [4.78, 6.937, 21.838], [9.814, 6.731, 19.708], [1.429, 8.721, 18.037], [11.439, 8.706, 22.329], [4.773, 10.46, 21.842], [4.774, 3.448, 21.832], [4.812, 5.194, 23.792], [11.439, 1.709, 22.324], [2.372, 1.709, 23.855], [2.369, 5.209, 23.85], [8.77, 10.458, 23.42], [6.987, 9.887, 15.643], [3.025, 7.354, 18.122], [2.051, 3.459, 22.034], [3.524, 10.454, 23.43], [7.623, 8.704, 23.844], [2.052, 10.456, 22.046], [6.98, 5.579, 18.351], [4.281, 7.073, 19.869], [7.618, 5.207, 23.842], [10.778, 0.137, 17.937], [10.059, 5.215, 23.783], [10.106, 3.506, 19.692], [4.324, 10.362, 19.775], [2.719, 5.816, 16.112], [5.612, 7.311, 18.362], [3.522, 6.951, 23.423], [9.934, 7.615, 14.848], [11.405, 3.682, 18.168], [6.182, 1.708, 22.322], [5.76, 10.172, 18.308], [7.62, 1.714, 23.845], [11.179, 1.702, 20.166], [11.023, 6.728, 18.129], [6.19, 8.702, 22.32], [7.041, 1.355, 18.433], [7.298, 10.458, 22.036], [0.83, 8.654, 16.143], [3.523, 3.455, 23.421], [7.305, 6.953, 22.022], [5.926, 5.189, 20.102], [7.078, 8.465, 16.966], [8.211, 7.421, 13.858], [5.115, 3.589, 16.095], [2.268, 0.751, 15.959], [3.345, 10.492, 11.83], [4.607, 9.514, 15.765], [3.334, 8.696, 20.384], [10.235, 5.503, 15.057], [7.969, 7.357, 19.029], [2.142, 1.737, 18.04], [10.508, 0.424, 15.788], [3.757, 0.539, 13.804], [4.232, 3.971, 14.525], [4.748, 1.626, 16.082], [8.266, 5.03, 16.891], [2.101, 4.889, 14.178], [10.746, 8.729, 19.867], [6.354, 3.25, 12.965], [8.788, 1.945, 19.255], [8.985, 4.051, 15.503], [8.047, 9.928, 19.074], [4.46, 7.35, 16.46]]}, "notes_on_the_results": {"known_limit": "Where our DFT code holds a lanthanide's 4f shell in the core, it uses pslibrary's PAW files with an added f projector. That projector was set by agreement with VASP, so a repeat in VASP isn't wholly independent. "}, "run_times": ["melt and quench of 2 cells with the learned potential PET-MAD, 64 runs (166 atoms): 2,020 to 5,031 s each on 4 vCPUs (AMD EPYC, Intel Xeon).", "r²SCAN relaxation in our DFT code, 128 runs (166 atoms): 117 to 952 s each on 16 vCPUs (AMD EPYC, Intel Xeon).", "HSE06 single point in our DFT code, 4 runs (166 atoms): 514 to 1,185 s each on 16 vCPUs (AMD EPYC, Intel Xeon)."]}